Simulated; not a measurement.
{"formula": "Y5In2Bi", "space_group": "I4/mcm", "property": "a calculation that gave no result", "of": {"calculation": "magnetocrystalline anisotropy", "settings": {"functional": "r2SCAN", "self-consistent": false}}, "method": {"name": "magnetocrystalline anisotropy, for the crystal as relaxed in r²SCAN", "program": "dft"}, "caution": "The crystal's structure or ground state is in some doubt; see the notes after the results.", "structure": {"cell": {"a": 8.18, "c": 13.963}, "sites": [["Y", "4c", 0, 0, 0], ["Y", "16l", 0.1591, 0.6591, 0.149], ["In", "8h", 0.3651, 0.8651, 0], ["Bi", "4a", 0, 0, 0.25]], "relaxed_in": "r²SCAN", "starting_structure": "a calculated one from the Alexandria database"}, "ground_state": {"method": "r²SCAN", "program": "dft", "energy_above_hull_meV_per_atom": 38, "magnetic_order": "ferromagnetic"}, "notes_on_the_results": {"notes": ["The anisotropy is not settled, since the spins' response to spin–orbit coupling could not be solved.", "The remaining notes are on the crystal's structure and ground state.", "DFT often gives a metal weak moments that the real one lacks, so this one's may not be real."]}, "run_times": {"this_calculation": ["r²SCAN single point with force-theorem magnetic anisotropy, stopped by an error (16 atoms, 5×5×5 k-mesh, spin-polarised): 68 s on 16 vCPUs (AMD EPYC)."]}}